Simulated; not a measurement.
{"formula": "CoSO4", "space_group": "I-4", "property": "orbital make-up of the electronic states", "method": {"name": "r²SCAN+U (U = 2.3 eV on Co), with Löwdin's projections of the states", "program": "our DFT code", "known_error": "In our tests on eleven compounds of Cr to Ni, VASP's U, which acts on other orbitals than our DFT code's, gave the d states 1 to 9 points more of the valence edge, in one made the lowest empty state another band's, and moved the d states' centre up by up to 0.4 eV and the anion's p down by up to 0.6 in the five where those were compared, while another choice of orbitals often changes a share by 10 to 60% of itself."}, "notes": ["Our DFT code projects the states on free atoms' orbitals, made orthogonal by Löwdin's method, and our own script averages over energy, so counts and shares are approximate.", "A shell's centre is the mean energy of the middle 80% of its filled states, over all its element's atoms, and its marks are the means around their 10% and 90% points. Its count includes its share of the bonds, so a formally empty shell has one too.", "What a shell has below the lowest energy that is counted, as in the 2s bands of N, O and F, is left out, so its count can be short.", "Energies are from the valence-band top, and states are counted down to −12 eV. A shell may have gaps between its marks, so its centre is a mean and needn't be a level. Weight in a distant band can pull a mark far out, and the centre too.", "The U lowers the filled states of the shell that it acts on and raises the empty ones, so these figures depend on its size.", "The shares of the highest filled and the lowest empty state are means over any states that are degenerate with them. Those within 0.3 eV can differ, since a flatter band nearby can outweigh that state.", "The rest of the states lies in shells that aren't named, such as most elements' outer s, or in no orbital, as between the atoms. Most metals' empty p shells aren't projected on, so their neighbours' counts and shares take in part of that weight.", "The remaining notes are on the crystal's structure and ground state.", "In our tests on oxides, the gap in r²SCAN with a U missed measured ones by 0.5 eV on average, and was about as often too wide as too narrow.", "r²SCAN+U can choose the wrong magnetic order, or give one to a crystal that really has none."], "caution": "The crystal's structure or ground state is in some doubt; see the notes after the results.", "structure": {"cell": {"a": 5.012, "c": 7.322}, "sites": [["Co", "2a", 0, 0, 0], ["S", "2c", 0, 0.5, 0.25], ["O", "8g", 0.1457, 0.3041, 0.1363]], "relaxed_in": "r²SCAN+U (U = 2.3 eV on Co)", "starting_structure": "a calculated one from the Alexandria database"}, "values": {"filled_shells": {"Co 3d": {"electrons_per_atom": 7.2, "centre_eV": -2.45, "lower_mark_eV": -5.3, "upper_mark_eV": -0.4}, "S 3p": {"electrons_per_atom": 1.2, "centre_eV": -6.96, "lower_mark_eV": -7.6, "upper_mark_eV": -3.7}, "O 2p": {"electrons_per_atom": 4.9, "centre_eV": -3.71, "lower_mark_eV": -7.8, "upper_mark_eV": -1.0}}, "shares_within_0.3_eV_of_the_valence_band_top_percent": {"Co 3d": 57, "O 2p": 41, "the rest": 1}, "shares_within_0.3_eV_of_the_conduction_band_bottom_percent": {"Co 3d": 88, "O 2p": 6, "S 3p": 1, "the rest": 5}, "shares_of_the_highest_filled_state_percent": {"O 2p": 52, "Co 3d": 47, "the rest": 1}, "shares_of_the_lowest_empty_state_percent": {"Co 3d": 89, "O 2p": 4, "S 3p": 2, "the rest": 5}}, "ground_state": {"method": "r²SCAN+U", "program": "our DFT code", "energy_above_hull_meV_per_atom": 49, "magnetic_order": "antiferromagnetic"}, "notes_on_the_results": {"notes": ["The remaining notes are on the crystal's structure and ground state.", "The crystal's relaxation moved far from the starting structure.", "The crystal lies 49 meV per atom above another structure of this formula, one from the Materials Project in space group Cmcm.", "The electrons with a U may settle in several states, and this is the lowest that a search found in this cell."]}, "run_times": {"this_property": ["Our DFT code, r²SCAN+U single point with density of states (12 atoms, 100 k-points, 968-point k-mesh for the density of states, spin-polarised): 30 s on 16 vCPUs (Intel Xeon)."]}}